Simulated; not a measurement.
{"formula": "Li4SrP2", "space_group": "R-3m", "property": "band gap under pressure", "method": {"name": "r²SCAN, from cells of slightly less and more volume with the shape and atoms relaxed, at 0 K", "program": "dft", "known_error": "In our tests of r²SCAN on nine mostly stiff crystals without moments, the gap's dE/d ln V was on average 1.0 eV from the measured one and its dE/dP 7 meV per GPa, though a soft crystal's error per GPa can be many times that."}, "notes": ["The remaining notes are on the crystal's structure and ground state.", "The gap in r²SCAN is typically 20 to 30% too narrow, by our tests."], "caution": "Some of these results are doubtful; see the notes after them.", "values": {"gap_slope_with_pressure_meV_per_GPa": -17.3, "gap_slope_with_log_volume_eV": 0.76, "least_direct_gap_slope_with_log_volume_eV": -1.26, "hydrostatic_bulk_modulus_GPa": 44.1}, "structure": {"cell": {"a": 4.284, "c": 23.526}, "sites": [["Li", "6c", 0, 0, 0.1377], ["Li", "6c", 0, 0, 0.4298], ["Sr", "3a", 0, 0, 0], ["P", "6c", 0, 0, 0.2458]], "relaxed_in": "r²SCAN", "starting_structure": "a calculated one from the Materials Project"}, "ground_state": {"method": "r²SCAN", "program": "dft", "energy_above_hull_meV_per_atom": 0, "band_gap_eV": 1.38, "magnetic_order": "none"}, "notes_on_the_results": {"notes": ["With 2% less and more volume (steps of 0.02 in ln V), and the shape and atoms relaxed, the pressure changes by +0.91 and −0.85 GPa, which is a bulk modulus of 44.1 GPa. Each 1% of volume changes a by 0.31% and c by 0.37%.", "The r²SCAN gap changes by −16 meV when squeezed and by +14 meV when stretched, so dE/d ln V is 0.76 eV and dE/dP is −17.3 meV per GPa.", "The least direct gap changes by +22 meV when squeezed and by −28 meV when stretched, so its dE/d ln V is −1.26 eV and its dE/dP is 28.4 meV per GPa.", "A slope of under 1 eV in the volume is within the method's error, so even its sign is unsure."]}, "run_times": {"this_property": ["r²SCAN relaxation in a fixed cell, 5 runs (7 atoms, 392 k-points): from 9 s (1 step) to 15 s (3 steps) on 4 vCPUs (AMD EPYC), summing to 61 s.", "r²SCAN single point with band energies, 3 runs (7 atoms, 81 k-points, bands at 39 k-points): 8 to 9 s each on 4 vCPUs (AMD EPYC), summing to 25 s.", "Together these used 5.7 vCPU-minutes."]}}